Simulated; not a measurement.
{"formula": "Fe2(PO4)3", "space_group": "R-3c", "property": "relaxed structure and formation energy", "method": {"name": "r²SCAN+U (U = 2.5 eV on Fe)", "program": "dft", "known_error": "On oxides and halides with a U in our tests, it missed measured formation enthalpies by 0.03 eV per atom and volumes by 1% on average. Its competing phases and elements may have used any of our builds. Put on one zero, their energies agreed within 0.13 meV per atom in nine of ten, but about one magnetic run in fifty ended in another state."}, "notes": ["A learned potential took the relaxation's first steps, and DFT finished it. No distortion of lower symmetry was looked for, except any that an order of spins or orbitals brings, so the crystal may be unstable against one.", "The hull is built from a list of measured and predicted phases of these elements, in the same method. Most of those were relaxed by a learned potential and then loosely by DFT, which in a few left the potential's cell as it was.", "The energies of the metals with a U, and of O₂, F₂ and Cl₂, each have a shift that is fitted to measured formation enthalpies.", "A label such as O1 counts that element's sites, in the structure's order.", "The formation energy is relative to Fe's fitted energy, black P (measured enthalpies usually start from red P or else from white P, which lies higher) and O₂'s fitted energy.", "Our list of phases has no other structure of this formula, so none was compared.", "The relaxed crystal is itself among the listed phases, one from the Materials Project.", "r²SCAN+U can choose the wrong magnetic order, or give one to a crystal that really has none."], "caution": "Some of these results are doubtful; see the notes after them.", "values": {"formation_energy_eV_per_atom": -1.861, "energy_above_hull_meV_per_atom": 184, "band_gap_eV": 0.0, "states_at_fermi_level_per_eV_per_atom": 0.17, "unenhanced_sommerfeld_coefficient_mJ_per_K2_per_mol_of_atoms": 0.4, "density_g_per_cm3": 2.69, "volume_Å3_per_atom": 14.43, "magnetic_order": "ferromagnetic", "kind_of_order_is_decided_in_this_method": true, "net_moment_μB_per_formula_unit": 13.0, "dimensions_of_bonding": 3, "is_polar": false, "nearest_neighbours_Å": {"P–O": 1.52, "Fe–O": 1.98}, "neighbours": {"Fe": "6 O (3 at 1.98 and 3 at 1.99 Å) [FeO₆ octahedron]", "P": "4 O (2 at 1.52 and 2 at 1.53 Å)", "O1": "1 P at 1.52 Å and 1 Fe at 1.99 Å (P–O–Fe 155°)", "O2": "1 P at 1.53 Å and 1 Fe at 1.98 Å (P–O–Fe 153°)"}, "lowest_mixture_of_other_formulas": [{"formula": "Fe4(P2O7)3", "space_group": "P2_1/c", "share_of_atoms": 0.912, "formation_energy_eV_per_atom": -2.243, "structure_is_from": "the Materials Project"}, {"formula": "O2", "share_of_atoms": 0.088}], "energy_above_that_mixture_meV_per_atom": 184}, "structure": {"cell": {"a": 8.688, "c": 22.51}, "sites": [["Fe", "12c", 0, 0, 0.1446], ["P", "18e", 0.2825, 0, 0.25], ["O", "36f", 0.0345, 0.2039, 0.905], ["O", "36f", 0.0341, 0.2015, 0.1948]], "relaxed_in": "r²SCAN+U (U = 2.5 eV on Fe)", "before_relaxation": {"source": "a calculated one from the Alexandria database", "space_group": "R-3c", "cell": {"a": 8.768, "c": 22.592}, "sites": [["Fe", "12c", 0, 0, 0.1438], ["P", "18e", 0.2838, 0, 0.25], ["O", "36f", 0.0312, 0.2014, 0.9063], ["O", "36f", 0.0328, 0.1997, 0.1952]]}}, "notes_on_the_results": {"notes": ["The states at the Fermi level are averaged over about 0.1 eV. Its bands overlap so little that this average may be what gives it most of them, so they and the Sommerfeld coefficient are only rough.", "Through its 6 O, Fe shares corners with 6 P. Through its 4 O, P shares corners with 4 Fe.", "The Fe ions lie on a symmetry axis and, by a rough count from the net moment, may have their d level partly filled, and no run started from a Jahn–Teller distortion that alternates from ion to ion. So r²SCAN+U could have missed a gap that needs such a distortion, or an order of the orbitals or charges.", "Occupations of the d shells' natural orbitals, out of 1 for each spin, with U = 2.5 eV on Fe: Fe, majority 0.99 × 5 and minority 0.19 × 2, 0.11 × 2, 0.10.", "The electrons with a U may settle in several states, and this is the lowest that a search found in this cell.", "Any gap is under 0.05 eV, as the valence and conduction bands touch or nearly do. They are at most 0.01 eV apart.", "The crystal comes out as a metal with its U, which suits insulators: a U favours moments, and an order of charges or orbitals that would open a gap can be missed."]}, "run_times": {"relaxation_and_ground_state": ["The learned potential PET-OMat, first guess at the structure, which DFT may not use (34 atoms): 14 s on 4 vCPUs (AMD EPYC).", "r²SCAN+U single point, 6 runs (34 atoms): from 14 s (16 k-points, spin-polarised, light settings) to 31 s (25 k-points, spin-polarised) on 4 vCPUs (AMD EPYC), summing to 2.1 min.", "r²SCAN+U single point, 15 runs (spin-polarised): from 12 s (34 atoms, 4×4×4 k-mesh, light settings) to 2.7 min (68 atoms, 108 k-points) on 16 vCPUs (AMD EPYC), summing to 13 min.", "r²SCAN+U search for the lowest filling of the orbitals, 2 runs (34 atoms, 9 k-points, spin-polarised, light settings): 17 to 61 s each on 4 vCPUs (AMD EPYC).", "r²SCAN+U search for the lowest filling of the orbitals (68 atoms, 4 k-points, spin-polarised, light settings): 78 s on 16 vCPUs (AMD EPYC).", "r²SCAN+U relaxation, 4 runs (spin-polarised): from 42 s (34 atoms, 108 k-points, 7 steps) to 3.1 min (68 atoms, 48 k-points, 9 steps) on 16 vCPUs (AMD EPYC), summing to 9.3 min.", "r²SCAN+U single point, 2 runs (68 atoms, 12 k-points, spin-polarised): 20 to 21 s each on 16 vCPUs (AMD EPYC).", "r²SCAN+U relaxation (68 atoms, 48 k-points, spin-polarised, 9 steps): 3.1 min on 16 vCPUs (AMD EPYC).", "r²SCAN+U single point with band energies, 3 runs (34 atoms, 6×6×6 k-mesh, spin-polarised): from 33 s (bands at 3 k-points) to 56 s (bands at 60 k-points) on 16 vCPUs (AMD EPYC), summing to 2.1 min.", "Together these used 8.0 vCPU-hours."]}}